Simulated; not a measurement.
{"formula": "Ce3Ni2Ga15", "space_group": "P4/nmm", "property": "a calculation that gave no result", "of": {"calculation": "relaxation and ground state"}, "method": {"name": "r²SCAN", "program": "dft"}, "structure": {"origin_choice": 2, "cell": {"a": 4.401, "c": 39.857}, "sites": [["Ce", "2c", 0.25, 0.25, 0.0589], ["Ce", "2c", 0.25, 0.25, 0.329], ["Ce", "2c", 0.25, 0.25, 0.806], ["Ni", "2a", 0.75, 0.25, 0], ["Ni", "2c", 0.25, 0.25, 0.4268], ["Ga", "2c", 0.25, 0.25, 0.163], ["Ga", "2c", 0.25, 0.25, 0.2255], ["Ga", "2c", 0.25, 0.25, 0.4993], ["Ga", "2c", 0.25, 0.25, 0.6425], ["Ga", "2c", 0.25, 0.25, 0.704], ["Ga", "2c", 0.25, 0.25, 0.91], ["Ga", "2c", 0.25, 0.25, 0.9744], ["Ga", "4f", 0.75, 0.25, 0.1272], ["Ga", "4f", 0.75, 0.25, 0.261], ["Ga", "4f", 0.75, 0.25, 0.3928], ["Ga", "4f", 0.75, 0.25, 0.4573]], "relaxed_in": null, "starting_structure": "a calculated one from the Open Quantum Materials Database"}, "notes_on_the_results": {"notes": ["It was stopped before it finished."]}, "run_times": {"relaxation_and_ground_state": ["The learned potential PET-OMat, first guess at the structure, which DFT may not use (40 atoms): 10 s on 4 vCPUs (AMD EPYC).", "r²SCAN single point, 11 runs (spin-polarised): from 3.0 min (40 atoms, 81 k-points, light settings) to 29 min (40 atoms, 25 k-points) on 16 vCPUs, summing to 1.9 h.", "r²SCAN single point, 20 runs (spin-polarised, light settings): from 3.5 min (40 atoms, 64 k-points) to 3.6 h (80 atoms, 32 k-points) on 32 vCPUs, summing to 12 h.", "r²SCAN relaxation, 4 runs (40 atoms, spin-polarised): from 13 min (81 k-points, 10 steps) to 4.0 h (36 k-points, 10 steps) on 16 vCPUs, summing to 5.1 h.", "r²SCAN relaxation (40 atoms, 81 k-points, spin-polarised, 5 steps): 2.3 h on 32 vCPUs (Intel Xeon).", "r²SCAN relaxation, with its SCF unconverged, 2 runs (40 atoms, spin-polarised): 7.4 min (36 k-points) and 16 min (81 k-points) on 16 vCPUs (Intel Xeon).", "r²SCAN single point, with its SCF unconverged, 20 runs (spin-polarised, light settings): from 11 min (40 atoms, 64 k-points) to 81 min (80 atoms, 36 k-points) on 16 vCPUs (Intel Xeon), summing to 9.7 h.", "r²SCAN single point, 2 runs (40 atoms, light settings): 11 s (64 k-points) and 26 s (81 k-points) on 16 vCPUs.", "r²SCAN single point, unfinished (80 atoms, 36 k-points, spin-polarised, light settings): 5.0 h on 32 vCPUs (Intel Xeon).", "Together these used 901 vCPU-hours."]}}